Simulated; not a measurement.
{"material": "amorphous In₅₇Ge₂₆Zn₁₂Hf₅ oxide", "family": "amorphous oxide semiconductors", "design": {"base": "In", "second": "Hf", "second_percent": 5, "third": "Zn", "third_percent": 12, "fourth": "Ge", "fourth_percent": 26}, "nominal_atomic_percent": {"Ge": 10.02, "Hf": 1.93, "In": 21.97, "O": 61.46, "Zn": 4.62}, "method": "One cell of this glass, which learned potentials quenched from the melt and DFT then relaxed. One cell's values scatter about the glass's. Springs kept the hot anions from pairing. So fast a quench leaves more disorder than a real glass has, and the composition may really crystallise or unmix. VASP then calculated the cells in r²SCAN+rVV10 at one k-point, without spin. A cell counts as relaxed if no force is over 0.15 eV/Å. A learned potential proposes how the ions follow a strain or a field, and directions in which it slides are pinned. That can leave one cell's modulus a fifth too high. The moduli are Voigt's averages, an upper bound. Neighbours are counted within 1.32 times the cation's usual distance to its three nearest anions, and their means are over the cations. The mean bond length averages each kind of bond's median. The formation energy is from the elements' crystals and molecules, whose runs had their own cutoff and k-meshes, with no correction. The electrons' responses are plain r²SCAN's. The spectrum is of independent electrons on a finer mesh, with the empty bands raised by HSE06's shift. Tauc's line is fitted where α is 30,000 to 200,000 per cm, and no gap is given where it ends well below the cells' lowest transitions. The index is at 633 nm, from ε∞ in a finite field, with that spectrum's dispersion.", "check_against_measurements": {"summary": "Against measurements on dense films and bulk glasses of oxides and oxynitrides, this method's mean error, and its root-mean-square error in a change, were: density 1% low and 5% (45 cases); Young's modulus 18% low and 21% (29 cases); index 1% high and 3% (34 cases); dielectric constant κ 3% low and 37% (76 cases); Tauc gap 13% low and 23% (31 cases, and 1 with no value). Over amorphous materials of all sorts, they were 1% high and 2% for 50 bond lengths, and 1% high and 13% for 53 coordination numbers. No formation energy or thermal conductivity was compared.", "properties": {"density": {"bar": "met", "least_change_taken_as_resolved": "12%"}, "Young's modulus": {"bar": "missed, with an error in a change of 21% (23% among films), against a bar of 11% and 64% for predicting no change", "least_change_taken_as_resolved": "26%"}, "refractive index": {"bar": "missed, with an error in a change of 4.1% among films, against a bar of 3.5% and 19% for predicting no change", "least_change_taken_as_resolved": "7%"}, "dielectric constant κ": {"bar": "missed, with an error in a change of 37% (45% among films), against a bar of 15% and 90% for predicting no change", "least_change_taken_as_resolved": "57%"}, "mean bond length": {"bar": "missed, with an error in a change of 2.7% among films, against a bar of 2% and 22% for predicting no change", "least_change_taken_as_resolved": "4%"}, "mean coordination number": {"bar": "missed, with an error in a change of 13% (15% among films), against a bar of 10% and 69% for predicting no change", "least_change_taken_as_resolved": "17%"}}}, "atoms_in_the_cell": {"Ge": 10, "Hf": 2, "In": 22, "O": 61, "Zn": 4}, "density_g_per_cm3": 6.484, "youngs_modulus_gpa": 107.001, "mean_coordination": 5.421, "mean_bond_length_angstrom": 2.068, "formation_energy_ev_per_atom": -1.89, "bulk_modulus_gpa": 117.284, "shear_modulus_gpa": 39.69, "failures": [], "structure_from_the_learned_potential": {"cubic_cell_side_angstrom": 10.772, "positions_angstrom": {"Ge": [[10.114, 6.771, 9.692], [7.49, 6.754, 5.935], [1.409, 6.695, 1.04], [5.913, 10.22, 5.783], [9.081, 8.618, 1.079], [1.116, 1.941, 8.353], [2.915, 10.483, 4.906], [0.403, 3.372, 2.751], [3.651, 7.942, 3.06], [4.278, 2.504, 8.85]], "Hf": [[8.535, 4.927, 0.922], [9.057, 9.105, 4.948]], "In": [[5.848, 3.207, 2.823], [6.727, 5.044, 8.944], [3.157, 4.735, 3.354], [8.846, 0.973, 1.856], [6.066, 10.707, 10.17], [6.648, 6.676, 2.86], [7.087, 2.633, 6.709], [2.7, 2.861, 5.864], [3.062, 6.9, 9.354], [4.419, 6.18, 6.064], [3.251, 10.101, 7.858], [0.774, 9.934, 2.652], [8.328, 10.22, 8.056], [10.425, 1.179, 5.211], [8.519, 3.859, 4.28], [3.106, 1.62, 1.107], [6.038, 10.336, 2.717], [9.11, 2.421, 9.578], [1.167, 7.644, 6.643], [10.083, 4.56, 7.068], [0.635, 10.05, 9.939], [10.621, 6.508, 3.866]], "O": [[4.084, 2.985, 10.544], [1.296, 9.175, 8.173], [1.974, 10.591, 0.951], [9.206, 2.762, 5.91], [9.955, 2.207, 3.306], [7.08, 9.722, 4.534], [6.07, 6.672, 4.867], [0.845, 2.235, 6.629], [1.47, 5.834, 2.581], [1.267, 2.921, 1.286], [10.633, 5.699, 0.345], [1.463, 0.547, 4.212], [6.993, 9.14, 9.232], [6.274, 6.39, 7.338], [7.772, 0.889, 9.568], [8.588, 5.821, 9.765], [8.491, 7.211, 4.208], [6.657, 3.017, 4.747], [2.519, 5.473, 0.087], [9.553, 10.431, 6.393], [1.206, 7.683, 10.313], [0.271, 3.438, 8.985], [6.884, 1.452, 2.277], [9.647, 10.473, 3.56], [6.847, 0.565, 6.779], [3.264, 0.894, 6.255], [3.329, 6.773, 4.272], [1.536, 3.511, 4.07], [2.819, 9.465, 3.327], [5.163, 9.13, 6.894], [9.194, 2.955, 0.783], [5.544, 3.417, 8.014], [2.781, 3.036, 8.064], [10.135, 10.321, 0.911], [2.907, 6.624, 7.351], [3.868, 2.674, 2.715], [0.485, 5.687, 5.692], [10.373, 0.9, 8.822], [8.353, 5.23, 5.959], [4.904, 5.258, 2.286], [10.729, 6.383, 8.128], [9.955, 4.714, 2.832], [8.208, 7.022, 1.433], [2.127, 0.829, 9.272], [2.944, 7.72, 1.443], [4.725, 0.809, 8.78], [3.976, 4.299, 5.269], [4.76, 10.771, 1.011], [8.206, 8.207, 6.655], [7.429, 4.677, 2.687], [10.672, 7.999, 2.001], [2.678, 9.137, 5.981], [7.729, 9.731, 1.471], [9.523, 8.415, 10.089], [5.041, 6.201, 9.681], [0.185, 8.347, 4.854], [8.263, 3.678, 8.168], [3.989, 8.841, 9.467], [6.76, 4.362, 0.168], [5.313, 8.299, 2.601], [4.753, 10.713, 4.477]], "Zn": [[4.729, 4.9, 0.37], [3.449, 9.383, 0.474], [5.727, 7.953, 8.516], [1.183, 4.138, 10.518]]}}, "structure_relaxed_by_dft": {"cubic_cell_side_angstrom": 10.747, "positions_angstrom": {"Ge": [[10.096, 6.763, 9.651], [7.486, 6.734, 5.932], [1.36, 6.696, 1.055], [5.911, 10.152, 5.78], [9.022, 8.636, 1.022], [1.137, 1.944, 8.346], [2.913, 10.474, 4.899], [0.411, 3.371, 2.749], [3.639, 7.93, 3.051], [4.279, 2.467, 8.853]], "Hf": [[8.525, 4.921, 0.92], [9.05, 9.083, 4.928]], "In": [[5.834, 3.221, 2.805], [6.707, 5.011, 8.922], [3.153, 4.739, 3.361], [8.831, 0.995, 1.848], [6.1, 10.679, 10.207], [6.628, 6.677, 2.851], [7.076, 2.596, 6.701], [2.714, 2.877, 5.867], [3.028, 6.881, 9.334], [4.423, 6.208, 6.064], [3.262, 10.067, 7.849], [0.773, 9.875, 2.662], [8.323, 10.146, 8.048], [10.414, 1.183, 5.217], [8.492, 3.841, 4.269], [3.089, 1.612, 1.122], [6.013, 10.333, 2.721], [9.101, 2.416, 9.547], [1.176, 7.631, 6.6], [10.078, 4.54, 7.046], [0.641, 10.02, 9.912], [10.593, 6.486, 3.848]], "O": [[4.072, 2.973, 10.543], [1.294, 9.16, 8.136], [1.938, 10.568, 0.965], [9.176, 2.737, 5.9], [9.938, 2.197, 3.303], [7.073, 9.674, 4.51], [6.061, 6.692, 4.856], [0.85, 2.258, 6.62], [1.46, 5.791, 2.58], [1.266, 2.905, 1.279], [10.594, 5.676, 0.344], [1.447, 0.546, 4.207], [6.968, 9.11, 9.228], [6.283, 6.36, 7.326], [7.765, 0.889, 9.517], [8.558, 5.813, 9.742], [8.491, 7.193, 4.199], [6.622, 3.017, 4.742], [2.509, 5.473, 0.103], [9.549, 10.401, 6.38], [1.163, 7.653, 10.263], [0.275, 3.445, 8.967], [6.867, 1.468, 2.273], [9.599, 10.429, 3.511], [6.845, 0.527, 6.768], [3.252, 0.901, 6.261], [3.304, 6.778, 4.28], [1.533, 3.503, 4.081], [2.829, 9.469, 3.315], [5.159, 9.041, 6.876], [9.177, 2.947, 0.781], [5.539, 3.382, 8.005], [2.784, 3.03, 8.067], [10.077, 10.283, 0.892], [2.882, 6.584, 7.333], [3.852, 2.689, 2.721], [0.486, 5.68, 5.663], [10.377, 0.896, 8.806], [8.353, 5.21, 5.936], [4.882, 5.289, 2.282], [10.697, 6.368, 8.079], [9.916, 4.7, 2.81], [8.183, 7.037, 1.414], [2.149, 0.825, 9.271], [2.894, 7.717, 1.447], [4.74, 0.772, 8.788], [3.981, 4.321, 5.275], [4.73, 0.029, 1.028], [8.221, 8.19, 6.651], [7.412, 4.687, 2.679], [10.672, 7.956, 1.955], [2.693, 9.108, 5.963], [7.637, 9.746, 1.379], [9.481, 8.419, 10.007], [5.014, 6.18, 9.643], [0.22, 8.354, 4.785], [8.253, 3.672, 8.146], [3.959, 8.806, 9.459], [6.74, 4.342, 0.176], [5.294, 8.297, 2.572], [4.754, 10.692, 4.487]], "Zn": [[4.689, 4.893, 0.374], [3.441, 9.376, 0.483], [5.709, 7.896, 8.563], [1.196, 4.131, 10.495]]}}, "run_times": ["melt and quench on the learned potential PET-MAD-S 1.6 (with VASP's single points, to correct its pressure), 6 runs (99 to 101 atoms): 2,632 to 6,649 s each on 16 vCPUs (AMD EPYC).", "r²SCAN+rVV10 relaxation in VASP, 6 runs (99 to 101 atoms): 1,302 to 7,431 s each on 16 vCPUs (AMD EPYC, Intel Xeon).", "r²SCAN response to a field in VASP, 4 runs (99 to 101 atoms): 2,714 to 5,339 s each on 16 vCPUs (AMD EPYC).", "r²SCAN+rVV10 force constants in VASP, 4 runs (99 to 101 atoms): 1,429 to 2,501 s each on 16 vCPUs (AMD EPYC, Intel Xeon).", "r²SCAN+rVV10 elastic constants in VASP, 6 runs (99 to 101 atoms): 2,895 to 5,117 s each on 16 vCPUs (AMD EPYC, Intel Xeon).", "HSE06 levels in VASP, 4 runs (99 to 101 atoms): 366 to 567 s each on 16 vCPUs (AMD EPYC).", "r²SCAN optical spectrum in VASP, 4 runs (99 to 101 atoms): 1,583 to 2,703 s each on 16 vCPUs (AMD EPYC, Intel Xeon)."]}